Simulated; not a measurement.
{"fragment": "TiBr4", "formula": "TiBr4", "face": "γ-TiAl(110)", "about": "Part of a network of reactions for the thermal atomic layer deposition of TiAl on itself. The slab was cut from the crystal at rev-vdW-DF2's lattice (a = 2.808, c = 4.064 Å), and is 8.4 Å thick, with its lowest 57% of atoms held and Al outermost. Its indices are those of the usual four-atom cell, whose a is √2 times that one. In rev-vdW-DF2 it had the lowest surface energy, by only 1 to 3%, of 8 endings of 5 low-index faces that aren't polar, each in its smallest cell, at chemical potentials midway between those of the film's equilibria with its two neighbouring solids. In rev-vdW-DF2's tests of this slab with Cl, CO and an adatom, a finer k-mesh than the energies' moved an energy of adsorption by up to 0.02 eV (1.3%), a wider cell (where the site was the same) by 0.02 eV (1.4%), and more held layers by 0.09 eV (6.0%), where the percentages are of those energies' mean size. The film is taken to be this form of the crystal, though it may grow in another, or be amorphous. The clean slab has no moment in rev-vdW-DF2, but r²SCAN+rVV10 has a magnetic state that is 5 meV an atom lower, which isn't used.", "method": "Plane-wave PAW DFT. rev-vdW-DF2 made the structures and vibrations, from starts that learned potentials proposed, and r²SCAN+rVV10, optB88-vdW and RPBE are single points on those structures. optB88-vdW is close kin to rev-vdW-DF2, so their agreement shows little, and RPBE has no dispersion, so it binds large fragments too weakly. A star marks what is adsorbed. Each fragment is alone in its cell on a clean face, where a film that grows is crowded and rough. Energies are electronic, with no zero-point energy unless they say so. The slab is Al48Ti36, with its lowest 48 atoms held, in a cell of 1.37 nm² by 27.5 Å, with a dipole correction. Its k-mesh is 2×2 shifted for structures and 3×3 for energies, which are extrapolated from a Gaussian smearing of 0.2 eV. Each energy had a search for lower electronic states. rev-vdW-DF2's also tested for a magnet, and the other methods have spin only where it found one. Free molecules and solids were relaxed in rev-vdW-DF2 too, in cells and meshes of their own, and each method has one cutoff for them and the slab. Atoms count as bonded within 1.22 times the sum of their covalent radii plus 0.1 Å, and hollows of different stacking aren't told apart. Wavenumbers are with the slab held still, so by the reduced mass the stretch of a bond to one of its atoms is too low, by up to about half where that atom is much the lighter.", "search": "The learned potential PET-MAD relaxed 112 starts, which were made by bringing the free molecule down onto the face, and as that could put its centre on the slab, 72 more that were docked. It then tried 96 changes to the lowest. Another learned potential relaxed 144 more starts. DFT relaxed 3 of the proposed structures.", "known_errors": ["Against 9 binding energies of H, O and small molecules on Ru, Rh and Ir, derived from measurements, the mean absolute error was 0.33 eV (29% of the mean size) in rev-vdW-DF2, 0.49 (43%) in r²SCAN+rVV10, 0.33 (29%) in optB88-vdW and 0.29 (25%) in RPBE. In rev-vdW-DF2, all of them were too strong. RPBE's error is mostly that of NH₃ and two alkanes, which it binds too weakly or not at all. In rev-vdW-DF2, 7 differences between them of over 0.2 eV (0.61 on average) were 25% off, and 100% had the right sign. So rev-vdW-DF2 missed our pass mark (0.2 eV and 25%, with differences under 50% off and 85% right in sign). Trends between faces are barely tested. No measured case had a halogen, a precursor or a large ligand, or was on Mo or a compound.", "In all 26 whole reactions that were checked against tabulated enthalpies (of metal halides, carbonyls and RuO₄), all four methods put the way from the gaseous precursor to the film too far uphill, by a mean 1.6 to 1.9 eV a molecule (47% to 57% of the mean size). Their spread doesn't show this error, and how it's shared among the steps is unknown.", "A random 75 early fragments were searched again, about three times as hard and from another seed. In rev-vdW-DF2 that found a state over 0.1 eV lower (3% of a mean formation energy) in 6 of them, by at most 0.8 eV. The larger ones among them had had about 50 to 65 starts on PET-MAD, where later ones have 112."], "first_starts_that_became_something_else_on_PET-MAD": {"TiBr3* + Br*": 1}, "adsorption_energy_eV": {"reaction": "TiBr4(g) → TiBr4*", "rev-vdW-DF2": -2.39, "r²SCAN+rVV10": -2.56, "optB88-vdW": -2.42, "RPBE": -1.18, "range": "1.38 eV, 65% of their mean size (0.17 eV without RPBE)", "signs": "agree"}, "formation_energy_eV": {"reaction": "Ti(solid) + 4 HBr(g) → TiBr4* + 2 H2(g)", "rev-vdW-DF2": -7.28, "r²SCAN+rVV10": -7.72, "optB88-vdW": -7.58, "RPBE": -5.94, "range": "1.78 eV, 25% of their mean size (0.44 eV without RPBE)", "signs": "agree"}, "desorption": {"about": "Whole, by detailed balance with an ideal gas, assuming that every collision sticks with no barrier, on 15 sites a nm². It may react sooner. The adsorbate's atoms vibrate harmonically on a rigid slab, with imaginary modes and those under 50 cm⁻¹ raised to that, which understates the entropy of what is loosely bound.", "°C": [200, 300, 400], "rev-vdW-DF2_zero_point_change_on_adsorbing_eV": 0.01, "free_energy_of_adsorption_at_10_Pa_eV": {"rev-vdW-DF2": [-1.02, -0.75, -0.48], "r²SCAN+rVV10": [-1.19, -0.92, -0.65], "optB88-vdW": [-1.05, -0.78, -0.51], "RPBE": [0.18, 0.45, 0.72]}, "log10_rate_constant_per_s": {"rev-vdW-DF2": [-7.3, -3.0, -0.1], "r²SCAN+rVV10": [-9.1, -4.5, -1.3], "optB88-vdW": [-7.6, -3.3, -0.3], "RPBE": [5.6, 7.6, 9.0], "range": [14.7, 12.1, 10.3], "range_without_RPBE": [1.8, 1.5, 1.2]}}, "in_rev-vdW-DF2": {"bonded": "Ti to 4 Al and 1 Ti; Br to 1 Al (×4)", "bonds_to_the_slab_Å": {"Ti1–Ti(s)": [2.79], "Ti1–Al(s)": [2.98, 2.98, 2.98, 2.98], "Br2–Al(s)": [2.51], "Br3–Al(s)": [2.51], "Br4–Al(s)": [2.51], "Br5–Al(s)": [2.51]}, "own_bonds_Å": {"Ti1–Br2": 2.62, "Ti1–Br3": 2.62, "Ti1–Br4": 2.62, "Ti1–Br5": 2.62}, "bader_charge_e": -1.62, "bader_charges_e": {"Ti1": 1.18, "Br2": -0.7, "Br3": -0.7, "Br4": -0.7, "Br5": -0.7}, "work_function_eV": {"clean": 4.29, "with_it": 4.69}, "d_band_centre_of_the_bonded_atoms_when_clean_eV": 1.13, "largest_move_of_a_slab_atom_Å": 0.19, "wavenumbers_cm-1": "28 40 47 76 99 99 107 119 121 122 132 141 221 233 239", "poses_and_their_eV_above_it_on_the_structures_mesh": [["Ti to 4 Al and 1 Ti; Br to 1 Al (×4)", 0.0], ["Br to 1 Al (×3)", 1.59]], "structure_Å": "Ti1 0.00 0.00 1.66; Br2 -1.74 1.73 2.57; Br3 1.74 -1.73 2.57; Br4 -1.75 -1.72 2.57; Br5 1.75 1.72 2.57; Ti(s) 0.00 0.00 -1.13; Al(s) 2.12 -1.41 0.11; Al(s) -2.12 -1.41 0.11; Al(s) 2.12 1.41 0.11; Al(s) -2.12 1.41 0.11"}, "run_times": ["a search for a fragment's poses with the learned potential PET-MAD (89 atoms): 1,091 s on 16 vCPUs (AMD EPYC).", "relaxations with a learned potential, and not DFT (89 atoms): 16 s on one shared H100.", "rev-vdW-DF2 relaxation of a slab, 4 runs (84 to 89 atoms): 24 to 363 s each on 16 vCPUs (AMD EPYC, Intel Xeon).", "rev-vdW-DF2 single point on a slab, with a search for lower electronic states, 3 runs (84 to 89 atoms): 22 to 970 s each on 16 vCPUs (AMD EPYC, Intel Xeon).", "r²SCAN+rVV10 single point on a slab, with a search for lower electronic states, 2 runs (84 to 89 atoms): 105 to 122 s each on 16 vCPUs (AMD EPYC).", "optB88-vdW single point on a slab, with a search for lower electronic states, 2 runs (84 to 89 atoms): 37 to 135 s each on 16 vCPUs (AMD EPYC).", "RPBE single point on a slab, with a search for lower electronic states, 2 runs (84 to 89 atoms): 27 to 33 s each on 16 vCPUs (AMD EPYC).", "rev-vdW-DF2 force constants of an adsorbate by finite differences in the DFT code (89 atoms): 496 s on 16 vCPUs (Intel Xeon)."]}